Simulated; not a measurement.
{"film": "amorphous InGaZnO₄ of low density (5.24 g/cm³)", "defect": "one added H", "series": "Added H atoms in amorphous InGaZnO₄ of low density (5.24 g/cm³), from site to site", "method": "Plane-wave PAW DFT in our DFT code, at the one k-point (¼, ¼, ¼) and at the film's own fixed lattice. r²SCAN found the structures, with the middle of a smooth cutoff at 330 eV in the searches and then at 540 eV. HSE06, DD-PBE0 and HISS are single points at those structures, at 510 eV. DD-PBE0 has 1/ε∞ = 0.307 of exact exchange, by the film's calculated ε∞, and HISS is a double range-separated hybrid. An even number of electrons was relaxed without spin, and then tested for a lower magnetic state in r²SCAN, but in the hybrids only at saddles with a narrow gap. \"HSE06, relaxed\" is no single point, but has each structure converged again in HSE06. At each charge DFT relaxed starting structures about the site, and for a full shell that stayed there a learned potential proposed more. The lowest form at the site was taken, which needn't be the lowest in the cell. Where hops were searched, it then settled, step by step, into any lower minimum that it reaches with its electrons kept, either over less than 0.2 eV or, if that minimum is no hop away, by a way no higher than its lowest hop. Values are for the settled form unless they say otherwise. H was searched throughout one sphere, of radius 3.5 Å about an O, so its forms lie at different places. At +1 it's a hydroxyl. At −1 it was searched as H⁻ on metal, and separately as a hydroxyl beside two electrons that metals trap within 4.2 Å of the H, and a level takes the lower of those in each method unless it says otherwise. That second search mostly began by drawing two metals together as the O between them made way. It had no learned potential, hops or settling, so how fast its form arises is unknown, and charge 0 wasn't started from it. A formation energy has the Fermi level at the conduction edge, counts O from ½O₂ and H from ½H₂ at rest, and has Kumagai and Oba's correction for a charge's images. A level (q/q′) is the Fermi level at which those charges tie. Levels are counted from the same method's conduction edge in the perfect cell, with its atoms at rest, so a negative one is in the gap and a positive one in the band. That edge is at Γ, from a 2×2×2 mesh. Electrons that spread over more than a quarter of the atoms are the band's, and give no value. Atoms' shares and charges, lengths and harmonic wavenumbers are r²SCAN's. A free energy adds the ideal gas and three modes for each atom that comes or goes, and no other change in the film's vibrations or edges. To see whether the glass itself had relaxed, each full shell's form was undone, with any missing O put back in the best of up to 25 holes. A form one hop away wasn't, and may include such a gain. It's the end of one of the lowest few hops, and others may end lower. In, Ga and Zn count as bonded to O within 2.65, 2.35 and 2.5 Å, and to H within 2.45, 2.2 and 2.25. A bond to O is broken or made if it passes that by 0.15 Å on both sides. Coordinates are in Å from the O, the vacant site, the H or the middle of two H.", "film's_making": "The film is modelled by 8 cubic, periodic and stoichiometric cells of 168 atoms, with no surface and no hydrogen of their own. A learned potential cooled each from a melt, at 10 K/ps from 1,900 to 700 K, in a swollen box that it then released, which left it less dense, with wider voids. r²SCAN relaxed the cells to zero pressure, though a cube keeps a shear stress of about 1 GPa, and aged them: it put a vacancy (neutral, and +2) or a proton at each O, or a hydride beside each metal atom, relaxed, undid that and relaxed again, and kept any form that was over 0.04 eV lower with no O–O or metal–metal bond. A wider search can still find lower ones. A sputtered or ALD film isn't made so, and its structure may differ.", "known_errors": "At 34 sites r²SCAN's search was repeated with twice the effort and another seed. Of their 60 forms, 49 kept their energy within 0.05 eV. Seven came out lower, by up to 0.4 eV (about 30% of r²SCAN's gap), and four higher, by up to 0.75. Forms in five compositions were relaxed again in cells eight times as large, in r²SCAN at the lower cutoff and with no new search. Some bare vacancies then gave their electrons to the band, and fell by 0.4 to 1.5 eV (30% of r²SCAN's gap or more), so the small cell can hold forms that a film wouldn't. They were all three neutral ones whose filled level lay within 0.3 eV of the conduction edge, three of 13 from there to 0.7, and seven of nine at +1 within 0.6, but none of 13 deeper forms. With electrons kept at the defect, 39 levels moved by 0.05 eV (root mean square; 4% of that gap), and 81 formation energies by 0.06, but 20 others, in which more than five atoms move over 0.5 Å, by 0.18 (15%). At the same structures, 16 r²SCAN levels differed in VASP by 0.04 eV, and 40 formation energies by 0.07 (root mean squares; 3 and 5% of the gap). From each method's conduction edge, 29 levels lay on average 0.57 eV higher in r²SCAN than in the RPA with G₀W₀'s edge, and 0.40 higher in HSE06 (19 and 14% of G₀W₀'s gap). DD-PBE0's and HISS's differed from the RPA's by 2 and 5% of it (root mean squares), though their gaps are 17% wider. Those tests were made before the hydroxyl was searched at −1. With about twice the starts its energy stayed within 0.05 eV at 17 of 24 sites, fell at six, by up to 0.3 eV (about 25% of r²SCAN's gap), and rose at one, by 0.4. A site then also starts from the whole cell's other minima, which lowered about one in eight, by a median of 0.3 eV and up to 1.2. Others may be missed by as much. In cells eight times as large, 20 forms with two electrons trapped beside one H were relaxed again too. Five of the nine whose filled level lay over r²SCAN's conduction edge or within 0.3 eV of it gave them to the band, but none of 11 deeper ones. With their electrons kept, their levels moved by 0.05 eV (root mean square; 3% of r²SCAN's gap). With the hydroxyl, 13 r²SCAN levels differed in VASP by 0.02 eV (2% of the gap), and 11 lay on average 0.57 eV over the RPA's, HSE06's 0.36 over, DD-PBE0's 0.04 under and HISS's 0.06 over (19, 12, 1 and 2% of G₀W₀'s gap). The correction for images puts its whole charge at the H, which by a model of two point charges lowers its level by about 0.02 eV.", "lab_check": "We found no measured thermodynamic level or formation energy of this defect in an amorphous film, so those and their trends with composition are unchecked. r²SCAN and HSE06 make H a shallow donor in crystalline ZnO, In₂O₃ and β-Ga₂O₃, as H or muonium is observed to be, while DD-PBE0 and HISS put its (+1/−1) level 0.3 eV under β-Ga₂O₃'s conduction edge. In dense amorphous InGaZnO₄ each method makes the lowest H⁺ stabler than the lowest H⁻ up to the conduction edge, in all eight cells, and in HSE06 no neutral atom was stable at any of 58 sites, as measured carriers and muons imply. A hydroxyl beside two trapped electrons, which was searched after that check, is stabler than the cell's lowest H⁺ at the edge in one of them in DD-PBE0 and HISS, and in none in r²SCAN or HSE06. With no bar set, H⁻'s filled level there (at the 50 or so sites where it stood out from the valence band) was on average 27% shallower in HSE06 than a measured state that grows with H but may be OH's, and 3 to 6% deeper in HISS and DD-PBE0. Five of hydrogen's harmonic wavenumbers in crystalline ZnO and In₂O₃ were 5.3% from measured ones in r²SCAN (root mean square, with the stretches' anharmonicity taken out), which just misses our bar of 5%. HSE06's gap of amorphous InGaZnO₄ is 21% under measured ones, and DD-PBE0's and HISS's are 8 to 9% over.", "cell": {"atoms": "In24 Ga24 Zn24 O96", "side_Å": 13.11, "film's_density_g/cm³": 5.24}, "site": "cell 2, site 87, an O that was chosen at random, apart from its cell's others", "cell's_gap_eV": {"r²SCAN": 1.27, "HSE06": 2.42, "DD-PBE0": 3.67, "HISS": 3.29, "HSE06, relaxed": 2.49}, "calculated_static_permittivity_in_the_correction": 10.0, "charges": [{"charge": "+1", "starting_structures": "57, of which 11 went to another place or bonding", "hydrogen_is": "a hydroxyl", "hydrogen": [{"nearest_O_Å": 0.984, "next_O_Å": 1.83, "between_those_O_Å": 2.76, "nearest_O's_metals": "In at 2.14 Å (5 O), In at 2.16 Å (5 O), Zn at 2.26 Å (5 O)", "Bader_charge_e": 0.62}], "from_the_chosen_site_Å": 1.05, "film's_change": {"furthest_move": "O by 1.00 Å", "move_over_0.5_Å": "2 O, 2 Ga and 1 Zn", "bonds_broken": "2 Ga–O and 2 Zn–O", "bonds_made": "2 Ga–O and 2 Zn–O"}, "atoms_within_3.5_Å_xyz": "H 0.00 0.00 0.00; O -0.62 0.38 -0.67; O 1.17 0.05 1.41; In 0.17 2.34 -1.03; Zn -0.04 1.37 2.20; Ga 0.96 -1.77 1.80; In -2.71 -0.11 -0.47; O 0.01 -2.75 0.60; Zn -0.64 -0.67 -2.67; O 0.41 2.93 0.95; O -1.74 0.65 2.57; O -2.08 -1.77 -1.65; O 2.40 2.00 -1.04; O 0.84 0.67 -3.16", "H's_wavenumbers_cm⁻¹": [3378, 986, 826], "formation_energy_eV": {"r²SCAN": -0.85, "HSE06": -0.67, "DD-PBE0": -0.16, "HISS": -0.3, "HSE06, relaxed": -0.61}, "of_which_the_images'_correction_in_r²SCAN_eV": 0.13, "a_lower_form_one_hop_away": {"hop": "the proton moves to another O", "barrier_in_r²SCAN_eV": 0.94, "formation_energy_eV": {"r²SCAN": -0.96, "HSE06": -0.75, "DD-PBE0": -0.24, "HISS": -0.39, "HSE06, relaxed": -0.7}}, "to_add_for_a_free_energy_eV": {"for its H, against 0.05 bar of H₂": {"100 °C": 0.44}}}, {"charge": "0", "searched_without": "any start from the hydroxyl beside trapped electrons, which with one electron may be a form too, and the lowest", "starting_structures": "2, of which 1 trapped their charge elsewhere in the film and 1 gave electrons to the conduction band", "no_form": "r²SCAN found none here, and the hybrids weren't tried."}, {"charge": "−1", "searched_as": "H⁻ on metal", "starting_structures": "45, of which 4 went to another place or bonding and 15 gave electrons to the conduction band", "hydrogen_is": "H on metal", "hydrogen": [{"nearest_O_Å": 2.569, "its_metals": "Ga at 1.55 Å (4 O)", "Bader_charge_e": -0.36}], "from_the_chosen_site_Å": 3.29, "film's_change": {"furthest_move": "O by 1.57 Å", "move_over_0.5_Å": "4 O, 1 Ga, 2 In and 1 Zn", "bonds_broken": "2 In–O, 2 Ga–O and 1 Zn–O", "bonds_made": "3 In–O and 1 Zn–O"}, "atoms_within_3.5_Å_xyz": "H 0.00 0.00 0.00; Ga 1.46 -0.31 -0.39; O -1.02 1.89 -1.41; O 1.12 -2.32 -0.38; O 2.03 1.66 -0.46; Zn -2.65 0.48 -0.47; Ga 0.21 -2.52 1.24; O -2.07 -0.69 -1.96; O -1.44 -2.54 0.47; Ga 0.51 2.78 -0.91; In -0.98 -2.39 -1.52; O 1.01 -1.47 2.56; O -2.53 1.49 1.24; O 3.10 -0.55 0.54; O 2.55 -0.68 -1.93; O 0.42 3.10 0.96; Zn -1.35 0.66 -3.09", "H's_wavenumbers_cm⁻¹": [1946, 825, 461], "formation_energy_eV": {"r²SCAN": 1.17, "HSE06": 0.93, "DD-PBE0": 0.39, "HISS": 0.44, "HSE06, relaxed": 0.9}, "of_which_the_images'_correction_in_r²SCAN_eV": 0.09}, {"charge": "−1", "searched_as": "a hydroxyl beside two trapped electrons", "starting_structures": "94, of which 17 went to another place or bonding, 43 gave electrons to the conduction band and 1 trapped their charge elsewhere in the film", "hydrogen_is": "a hydroxyl", "hydrogen": [{"nearest_O_Å": 0.968, "next_O_Å": 2.37, "between_those_O_Å": 3.15, "nearest_O's_metals": "Zn at 1.99 Å (4 O), In at 2.19 Å (4 O)", "Bader_charge_e": 0.58}], "trapped_electrons": {"of_the_highest_filled_level": "In with 4 O has 26% (and gains 0.78 e), In with 4 O has 11% (and gains 0.28 e)", "closest_of_those_metals": "In–In at 2.86 Å, against 3.64 in the perfect film"}, "from_the_chosen_site_Å": 1.83, "film's_change": {"furthest_move": "O by 1.61 Å", "move_over_0.5_Å": "5 O", "bonds_broken": "3 In–O and 2 Zn–O", "bonds_made": "2 Ga–O and 2 Zn–O"}, "atoms_within_3.5_Å_xyz": "H 0.00 0.00 0.00; O -0.40 0.42 -0.78; O 0.22 0.43 2.32; In -1.31 2.23 0.06; Zn -1.84 -0.53 -1.76; O 1.23 -2.13 -1.19; O 1.52 2.39 -0.12; O -0.91 -2.26 1.53; Ga 1.22 1.97 -1.93; Ga 0.59 -2.92 0.44; Ga -0.79 -1.01 2.84; O 2.73 0.74 -1.55; Ga 2.60 -1.07 -1.61; O 1.95 -2.15 1.57; In -3.32 0.35 0.84", "H's_wavenumbers_cm⁻¹": [3708, 810, 640], "trapped_electrons'_Kohn–Sham_level_eV": {"r²SCAN": -0.37, "HSE06": -0.97, "DD-PBE0": -2.03, "HISS": -1.47, "HSE06, relaxed": -1.07}, "formation_energy_eV": {"r²SCAN": 0.79, "HSE06": 0.61, "DD-PBE0": 0.18, "HISS": 0.57, "HSE06, relaxed": 0.58}, "of_which_the_images'_correction_in_r²SCAN_eV": 0.09, "relaxed_at_+1,_in_r²SCAN_at_the_lower_cutoff": {"over_the_form_given_at_+1_eV": 0.12, "film's_furthest_atom_from_its_first_place_Å": 0.43}}], "level_(+1/−1)_from_the_conduction_edge_eV": {"r²SCAN": 0.82, "HSE06": 0.64, "DD-PBE0": 0.17, "HISS": 0.37, "HSE06, relaxed": 0.6}, "that_level_with_each_form_at_−1_eV": {"searched as H⁻ on metal": {"r²SCAN": 1.01, "HSE06": 0.8, "DD-PBE0": 0.27, "HISS": 0.37, "HSE06, relaxed": 0.76}, "searched as a hydroxyl beside two trapped electrons": {"r²SCAN": 0.82, "HSE06": 0.64, "DD-PBE0": 0.17, "HISS": 0.44, "HSE06, relaxed": 0.6}}, "that_level_with_the_lower_forms_one_hop_away_eV": {"r²SCAN": 0.87, "HSE06": 0.68, "DD-PBE0": 0.21, "HISS": 0.42, "HSE06, relaxed": 0.64}, "stable_charge_at_the_conduction_edge,_before_any_hop": {"r²SCAN": "+1", "HSE06": "+1", "DD-PBE0": "+1", "HISS": "+1", "HSE06, relaxed": "+1"}, "those_methods_agree_on_it": true, "note_on_the_runs": "A run of rough relaxations has up to four, with the time of all and the steps of the longest.", "run_times": ["rough r²SCAN relaxations of a search, in our DFT code, 34 runs (168 to 169 atoms): 50 to 577 s each on 8 vCPUs (AMD EPYC, Intel Xeon).", "relaxations with a learned potential, and not DFT, 2 runs (169 atoms): 7 to 8 s each on one shared H100.", "r²SCAN relaxation and single point, in our DFT code, 5 runs (168 to 169 atoms): 209 to 279 s each on 8 vCPUs (AMD EPYC, Intel Xeon).", "single points in HSE06, DD-PBE0, HISS, with the search for lower states, in our DFT code, 3 runs (168 to 169 atoms): 41 to 50 s each on one H200.", "HSE06 relaxation and single point, in our DFT code, 3 runs (169 atoms): 24 to 29 s each on one H100.", "r²SCAN force constants by finite differences, in our DFT code, 3 runs (169 atoms): 226 to 1,256 s each on 8 vCPUs (AMD EPYC, Intel Xeon).", "the molecule H₂ in each method, in our DFT code (2 atoms): 47 s on one H200.", "rough r²SCAN relaxations of a search, in our DFT code, 26 runs (168 to 169 atoms): 158 to 3,745 s each on 4 vCPUs (AMD EPYC, Intel Xeon).", "single points in HSE06, DD-PBE0, HISS, with the search for lower states, in our DFT code (169 atoms): 51 s on one H100.", "HSE06 relaxation and single point, in our DFT code (168 atoms): 28 s on one H200.", "single points in r²SCAN, HSE06, DD-PBE0, HISS, with the search for lower states, in our DFT code (168 atoms): 124 s on one H200.", "single points in HSE06, with the search for lower states, in our DFT code (168 atoms): 39 s on one H200."]}